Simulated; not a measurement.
{"material": "amorphous In₅₆Sn₂₀Mg₁₉Si₅ oxide", "nominal_atomic_percent": {"In": 22.13, "Mg": 7.51, "O": 60.47, "Si": 1.98, "Sn": 7.91}, "how_its_cells_were_made": "The learned potential PET-MAD-S 1.6 cooled 6 melts of about 100 atoms (starting temperature 3100 to 4300 K) at 68 to 94 K/ps, with its pressure corrected to DFT's, to 45% of their starting temperature, and then to 300 K in a few ps. VASP, in r²SCAN+rVV10 without spin, then relaxed each glass's atoms and volume at 0 K. Springs kept the hot anions from pairing. So fast a quench leaves more disorder than a real glass has, and the composition may really crystallise or unmix.", "cell": "Number 5 of 6. One cell's values scatter about the glass's.", "atoms_in_the_cell": {"In": 22, "Mg": 7, "O": 60, "Si": 2, "Sn": 8}, "structure": {"method": "A learned potential's quench, last relaxed in r²SCAN+rVV10 by our DFT code.", "cubic_cell_side_angstrom": 10.714, "positions_angstrom": {"In": [[10.62, 6.75, 1.17], [6.23, 0.0, 2.65], [1.39, 0.59, 5.26], [3.89, 6.01, 6.96], [8.08, 4.26, 2.4], [1.63, 6.44, 4.66], [2.92, 3.15, 4.35], [5.26, 5.17, 9.72], [8.63, 7.42, 9.39], [10.26, 1.35, 7.88], [4.41, 0.17, 5.42], [0.8, 5.88, 8.7], [0.63, 10.51, 10.36], [4.99, 3.17, 1.79], [5.26, 5.4, 4.3], [8.19, 1.42, 10.46], [10.47, 3.72, 0.04], [9.0, 10.31, 5.22], [9.36, 6.85, 6.34], [6.17, 8.2, 5.46], [2.86, 0.55, 2.19], [2.68, 2.8, 9.67]], "Mg": [[5.69, 8.24, 8.84], [7.14, 2.35, 4.86], [0.86, 9.09, 3.18], [3.08, 8.11, 10.05], [2.99, 10.64, 8.33], [3.75, 8.36, 3.19], [8.54, 7.16, 3.59]], "O": [[6.43, 3.72, 3.53], [0.8, 4.84, 1.59], [8.25, 8.34, 5.24], [2.78, 9.85, 6.56], [3.7, 4.22, 8.26], [1.49, 1.15, 8.88], [6.3, 3.82, 8.41], [1.79, 6.73, 10.59], [8.2, 0.45, 6.96], [4.27, 4.19, 5.7], [9.55, 0.21, 9.46], [3.6, 1.73, 0.56], [0.46, 8.04, 5.24], [4.21, 1.52, 8.71], [6.5, 6.87, 3.47], [3.71, 4.36, 0.25], [10.33, 7.66, 8.01], [9.61, 8.52, 0.2], [0.03, 10.29, 6.61], [3.67, 6.92, 4.69], [5.79, 1.68, 6.09], [6.63, 7.05, 10.2], [1.94, 6.7, 7.09], [8.89, 2.87, 1.12], [6.25, 4.8, 1.0], [5.79, 9.78, 6.93], [1.08, 3.94, 9.24], [5.81, 6.38, 6.21], [0.06, 2.14, 6.04], [7.31, 8.89, 1.68], [0.56, 1.8, 0.76], [2.57, 9.94, 3.86], [4.42, 1.67, 3.3], [4.65, 10.11, 1.46], [3.07, 1.75, 5.96], [8.2, 3.51, 6.03], [3.69, 4.58, 2.92], [1.7, 7.19, 2.64], [7.91, 6.2, 7.82], [9.04, 0.13, 1.49], [5.25, 9.45, 4.13], [8.49, 6.21, 1.83], [1.49, 9.85, 1.36], [10.16, 4.92, 7.14], [6.36, 1.53, 0.91], [1.33, 4.45, 4.87], [7.52, 8.9, 8.41], [6.69, 0.54, 9.15], [10.5, 0.05, 3.84], [9.41, 3.01, 3.62], [1.54, 1.88, 3.37], [9.75, 8.43, 2.67], [4.3, 6.87, 8.86], [9.47, 5.73, 4.56], [9.07, 2.88, 9.03], [9.83, 5.76, 10.1], [7.59, 0.64, 4.02], [4.35, 9.58, 9.5], [4.31, 7.13, 1.51], [1.73, 9.14, 9.01]], "Si": [[7.11, 10.35, 7.82], [8.91, 9.22, 1.51]], "Sn": [[4.76, 2.86, 7.23], [5.01, 0.49, 10.42], [6.4, 6.88, 1.45], [10.14, 3.91, 5.32], [1.18, 8.68, 7.1], [2.7, 5.69, 1.44], [10.33, 1.6, 2.51], [8.22, 4.25, 7.85]]}}, "density": {"method": "The volume that VASP's r²SCAN+rVV10 gave after the learned potential's quench.", "known_error": "It was 4% from the measured density (root mean square) in 45 oxide glasses and dense films.", "g_per_cm3": 6.29}, "thermal_conductivity": {"method": "Calculated by the harmonic theory of Allen and Feldman, in r²SCAN+rVV10 without spin, by our plane-wave PAW DFT code. That relaxed the cell's atoms again at its volume, to 0.003 eV/Å, and found its force constants by perturbation theory, at 500 eV and Γ. They were interpolated to 4×4×4 wavevectors, with the long-ranged forces of the Born charges. A mode's diffusivity sums its couplings to the others by the heat flux, and we gave that sum's delta function a Gaussian's standard deviation of 1.1 meV, which is four spacings of the lower half of the modes. The modes have Bose–Einstein statistics, and the structure is frozen at every temperature. Anharmonicity, the long free paths of sound waves, any electrons' heat and a film's interfaces are left out.", "known_error": "It usually reads low, and it failed its check on films. For about 55 bulk oxide glasses at room temperature, it gave a median 0.8 of the measured value, and 0.65 to 1.1 for eight in ten. About a quarter of those were measured as diffusivities, which we multiplied by our own heat capacities. For 19 oxide and nitride films the median was 0.8 too, but that range was 0.5 to 1.6, and it predicted the changes between one laboratory's films no better than assuming none. In–Zn and In–Ga–Zn oxides read 0.45 to 0.75, and no oxide of Hf or Zr could be checked. Other temperatures are nearly unchecked, and the cold values can be much lower still, as Si₃N₄'s was at 100 K.", "cautions": ["Some of these results are doubtful; see the notes after them."], "at_300_k_w_per_m_k": 0.826, "along_x_y_and_z_at_300_k_w_per_m_k": [0.781, 0.854, 0.842], "by_temperature_w_per_m_k": {"100 K": 0.433, "150 K": 0.587, "200 K": 0.697, "250 K": 0.773, "300 K": 0.826, "400 K": 0.889, "500 K": 0.923, "600 K": 0.943}, "notes_on_the_results": {"cautions": ["In this cell, the Bragg reflections are near or over our limit for a glass, so there may be some crystalline order."]}}, "dielectric_response": {"method": "Perturbation theory in r²SCAN+rVV10 by our DFT code, on a shifted 2×2×2 mesh, with the ions' part from the harmonic modes at Γ. One soft mode can dominate that part in a cell.", "known_error": "These weren't themselves checked against measurements. In 356 oxide cells both constants were a median 2% above those of a method in VASP, whose static constant erred by about 25% against measured oxides. That one was 1.6 to 1.8 times too high for five of nine films with much La or Zr, and only 0.4 to 0.6 of the four highest measured constants, those of Nb₂O₅, SrTa₂O₆, LaLuO₃ and a bismuth borate.", "electronic_dielectric_constant": 4.08, "static_dielectric_constant": 15.0, "mean_born_charges_e": {"In": 3.26, "Mg": 2.13, "O": -2.09, "Si": 3.4, "Sn": 3.98}}, "run_times": ["r²SCAN+rVV10 relaxation, perturbation theory with a field and Allen–Feldman sums in our DFT code (99 atoms): 777 s on 16 vCPUs (AMD EPYC)."]}